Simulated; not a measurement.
{"formula": "CsRb5ZnFeO5", "space_group": "Cm", "property": "relaxed structure and formation energy", "method": {"name": "r²SCAN+U (U = 2.5 eV on Fe)", "program": "dft", "known_error": "On oxides and halides with a U in our tests, it missed measured formation enthalpies by 0.03 eV per atom and volumes by 1% on average. Its competing phases and elements may have used any of our builds. Put on one zero, their energies agreed within 0.13 meV per atom in nine of ten, but about one magnetic run in fifty ended in another state."}, "notes": ["A learned potential took the relaxation's first steps, and DFT finished it. No distortion of lower symmetry was looked for, except any that an order of spins or orbitals brings, so the crystal may be unstable against one.", "The hull is built from a list of measured and predicted phases of these elements, in the same method. Most of those were relaxed by a learned potential and then loosely by DFT, which in a few left the potential's cell as it was.", "The energies of the metals with a U, and of O₂, F₂ and Cl₂, each have a shift that is fitted to measured formation enthalpies.", "A label such as Rb1 counts that element's sites, in the structure's order.", "Our list of phases has no other structure of this formula, so none was compared.", "Its gap is called direct or indirect in the zone of the magnetic cell, which is twice as large as the crystal's primitive cell and folds its bands.", "In our tests on oxides, the gap in r²SCAN with a U missed measured ones by 0.5 eV on average, and was about as often too wide as too narrow.", "r²SCAN+U can choose the wrong magnetic order, or give one to a crystal that really has none."], "caution": "Some of these results are doubtful; see the notes after them.", "structure": {"cell": {"a": 7.145, "b": 11.93, "c": 6.926, "beta": 93.06}, "sites": [["Cs", "2a", 0, 0, 0], ["Rb", "2a", 0.3034, 0, 0.6193], ["Rb", "4b", 0.1547, 0.286, 0.7945], ["Rb", "4b", 0.1665, 0.2632, 0.3041], ["Zn", "2a", 0.8514, 0, 0.4988], ["Fe", "2a", 0.4541, 0, 0.1286], ["O", "2a", 0.6093, 0, 0.3615], ["O", "4b", 0.3627, 0.1351, 0.0242], ["O", "4b", 0.4602, 0.3624, 0.5676]], "relaxed_in": "r²SCAN+U (U = 2.5 eV on Fe)", "before_relaxation": {"source": "a calculated one from the Open Quantum Materials Database", "space_group": "Cm", "cell": {"a": 7.104, "b": 11.932, "c": 6.918, "beta": 92.21}, "sites": [["Cs", "2a", 0, 0, 0], ["Rb", "2a", 0.3087, 0, 0.6161], ["Rb", "4b", 0.1586, 0.2862, 0.7926], ["Rb", "4b", 0.1711, 0.2624, 0.3009], ["Zn", "2a", 0.8567, 0, 0.4958], ["Fe", "2a", 0.4555, 0, 0.1242], ["O", "2a", 0.6143, 0, 0.354], ["O", "4b", 0.3628, 0.1354, 0.0198], ["O", "4b", 0.4666, 0.3608, 0.5662]]}}, "values": {"formation_energy_eV_per_atom": -1.438, "energy_above_hull_meV_per_atom": 0, "band_gap_eV": 1.9, "gap_is_direct": true, "least_direct_gap_eV": 1.9, "density_g_per_cm3": 4.29, "volume_Å3_per_atom": 22.67, "magnetic_order": "antiferromagnetic", "kind_of_order_is_decided_in_this_method": true, "net_moment_μB_per_formula_unit": 0.0, "dimensions_of_bonding": 3, "is_polar": true, "nearest_neighbours_Å": {"Fe–O": 1.87, "Zn–O": 1.87, "Rb–O": 2.7, "Cs–O": 3.05}, "neighbours": {"Cs": "5 O (2 at 3.05, 2 at 3.41 and 1 at 3.85 Å), 1 Fe at 3.32 Å, 7 Rb at 3.50 to 3.93 Å and 2 Zn at 3.58 and 3.67 Å [2 more O at 4.28 Å]", "Rb1": "5 O (1 at 2.89, 2 at 2.96 and 2 at 3.24 Å)", "Rb2": "4 O at 2.70 to 2.90 Å [RbO₄, with angles of 97 to 142°]", "Rb3": "5 O at 2.83 to 3.08 Å", "Zn": "3 O (2 at 1.87 and 1 at 1.93 Å) [ZnO₃ trigonal plane]", "Fe": "3 O (2 at 1.87 and 1 at 1.91 Å) [FeO₃ trigonal plane]", "O1": "1 Fe at 1.91 Å, 1 Zn at 1.93 Å (Fe–O–Zn 152°), 3 Rb at 2.89 Å and 1 Cs at 3.85 Å", "O2": "1 Fe at 1.87 Å, 5 Rb at 2.78 to 3.24 Å and 1 Cs at 3.05 Å", "O3": "1 Zn at 1.87 Å, 5 Rb at 2.70 to 2.96 Å and 1 Cs at 3.41 Å"}, "shortest_distances_of_other_pairs_Å": {"Rb–Zn": 3.29, "Rb–Fe": 3.4, "Rb–Rb": 3.41, "Zn–Fe": 3.72}, "lowest_mixture_of_other_formulas": [{"formula": "Cs2Rb4Zn2O5", "space_group": "C2/m", "share_of_atoms": 0.5, "formation_energy_eV_per_atom": -1.436, "structure_is_from": "OQMD"}, {"formula": "Rb6Fe2O5", "space_group": "Cm", "share_of_atoms": 0.5, "formation_energy_eV_per_atom": -1.438, "structure_is_from": "the Materials Project"}], "energy_above_that_mixture_meV_per_atom": -1}, "notes_on_the_results": {"notes": ["The lowest orders that were compared lie within 1 meV per magnetic atom of each other, so in this method the crystal would order only below about 10 K, if at all, unless other pairs of spins couple more strongly.", "Through its 3 O, Zn shares a corner with 1 Fe. Through its 3 O, Fe shares a corner with 1 Zn. That count leaves out Cs and Rb.", "The formation energy is relative to bcc Cs, bcc Rb, hcp Zn, Fe's fitted energy and O₂'s fitted energy.", "Occupations of the d shells' natural orbitals, out of 1 for each spin, with U = 2.5 eV on Fe: Fe, majority 1.00 × 2, 0.99 × 2, 0.95 and minority 0.82, 0.19, 0.17, 0.08, 0.06.", "The electrons with a U may settle in several states, and this is the lowest that a search found in this cell."]}, "run_times": {"relaxation_and_ground_state": ["The learned potential PET-OMat, first guess at the structure, which DFT may not use (13 atoms): 7 s on 4 vCPUs (Intel Xeon).", "r²SCAN+U single point, 10 runs: from 17 s to 46 s (both of those: 13 atoms, 32 k-points, spin-polarised) on 4 vCPUs (Intel Xeon), summing to 5.7 min.", "r²SCAN+U single point, 8 runs (spin-polarised): from 13 s (26 atoms, 16 k-points, light settings) to 76 s (13 atoms, 128 k-points) on 16 vCPUs (Intel Xeon), summing to 4.8 min.", "r²SCAN+U search for the lowest filling of the orbitals (13 atoms, 8 k-points, spin-polarised, light settings): 12 s on 4 vCPUs (Intel Xeon).", "r²SCAN+U search for the lowest filling of the orbitals (26 atoms, 9 k-points, spin-polarised, light settings): 11 s on 16 vCPUs (Intel Xeon).", "r²SCAN+U relaxation (13 atoms, 32 k-points, spin-polarised, 5 steps): 17 s on 16 vCPUs (Intel Xeon).", "r²SCAN+U single point with band energies, 2 runs (26 atoms, 80 k-points, spin-polarised): 1.7 min (bands at 94 k-points) and 1.7 min (bands at 30 k-points) on 16 vCPUs (Intel Xeon).", "Together these used 2.7 vCPU-hours."]}}